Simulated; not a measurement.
{"material": "Ti₂Pd on diamond(110)", "family": "contacts to diamond", "design": {"semiconductor": "diamond", "face": "(110)", "contact": "Ti2Pd", "termination": null}, "name": "Ti₂Pd on diamond(110)", "semiconductor": "diamond", "semiconductor_face": "(110)", "contact": "Ti2Pd", "contact_structure": "relaxed from COD 1522585", "contact_space_group": "I4/mmm", "spin": "none, so any magnetic order is left out", "terminating_element": null, "segregated_element": null, "method": "Periodic cells of alternating semiconductor and contact, each with two interfaces and its own orientation of the contact, which takes the strain. The learned potential PET-MAD chose each cell's endings and arrangement. Our DFT code then relaxed all but the semiconductor's middle in r²SCAN (PAW, 480 eV). A barrier joins r²SCAN's Fermi level to the bulk's HSE06 band edges through the electrostatic potential in that middle, with spin–orbit coupling in the valence edge. It and the interface energy are means of the cell's two interfaces. The interface energy is against the bulk semiconductor and the strained contact, whose strain energy is the learned potential's, at the chemical potentials given, which are in the middle of any range that is left free, and against the pure element for any added atoms. That with no reservoir has each cell at the potentials that favour it least, of those that the two crystals allow. A relaxation has settled once its forces are under 0.12 eV/Å and the next step promises under 0.03 eV, or once they are under 0.35 eV/Å and two steps have gained under 0.03 eV.", "check_against_measurements": {"summary": "This method failed its comparison with measurements on such contacts. Against published hole barriers of 38 contacts on bare or terminated diamond, it was 0.62 eV off (root mean square), and 0.31 eV too high on average. The difference between two contacts or terminations was 0.66 eV off, which ties with the 0.67 eV of predicting none. Compounds and interface energies are unchecked. That comparison came before terminated faces were made to keep their order, and a rerun of most of those cases was no better. The calculated gap is 5.30 eV, against a measured 5.47 (as quoted by Baumann and Nemanich, Journal of Applied Physics 83, 2072, 1998). So these values are this method's, and aren't known to be a real contact's.", "properties": {}}, "notes": ["every interface is clean and at 0 K; the search lets the outer 3 to 4 Å of each crystal mix, which for a reactive metal can take up most or all of the contact, as that may be only 11 Å thick", "the search is short and can miss the lowest arrangement, and the barriers have no image lowering or band bending", "the k-mesh is shifted to leave out the zone's centre, so states at a band's very edge aren't sampled; a negative barrier means that the Fermi level lies in the band, and its size is rough", "VASP supplied the band edges' small steps from the k-mesh to the true extrema, and the spin–orbit shift"], "caution": "Some of these results are doubtful; see the notes after them.", "electron_barrier_eV": 4.27, "hole_barrier_eV": 1.02, "hse06_band_gap_eV": 5.3, "interface_energy_J_per_m2": 2.28, "interface_energy_with_no_reservoir_J_per_m2": 2.28, "values_are": "means over the cells", "cells_without_a_result": 0, "barrier_standard_error_eV": 0.1, "barrier_standard_error_is": "from the 0.14 eV by which such a contact's cells usually scatter", "chemical_potentials_against_the_elements_eV": {"C": 0.0, "Ti": -0.35, "Pd": -0.7}, "cells": [{"contact_face": "(001)", "contact_strains_percent": [-0.6, -6.3], "area_angstrom2": 53.8, "formula": "C144Pd18Ti36", "electron_barrier_eV": 4.22, "hole_barrier_eV": 1.08, "interface_energy_J_per_m2": 1.97, "k_mesh": [6, 2, 1], "largest_force_eV_per_angstrom": 0.293, "relaxation_settled": false, "thickest_mixed_layer_angstrom": 0.0, "contact_atoms": 54, "contact_atoms_over_3.6_angstrom_from_the_semiconductors": 37, "structure_from_the_learned_potential": {"lattice_angstrom": [[2.518, 3.561, 0.0], [-10.071, 7.121, 0.0], [2.097, -0.592, 31.445]], "species": ["Pd", "Pd", "Pd", "Pd", "Pd", "Pd", "Ti", "Ti", "Ti", "Ti", "Ti", "Ti", "C", "C", "C", "C", "C", "C", "C", "C", "C", "C", "C", "C", "C", "C", "C", "C", "C", "C", "C", "C", "C", "C", "C", "C", "C", "C", "C", "C", "C", "C", "C", "C", "C", "C", "C", "C", "C", "C", "C", "C", "C", "C", "C", "C", "C", "C", "C", "C", "C", "C", "C", "C", "C", "C", "C", "C", "C", "C", "C", "C", "C", "C", "C", "C", "C", "C", "C", "C", "C", "C", "C", "C", "C", "C", "C", "C", "C", "C", "C", "C", "C", "C", "C", "C", "C", "C", "C", "C", "C", "C", "C", "C", "C", "C", "C", "C", "C", "C", "C", "C", "C", "C", "C", "C", "C", "C", "C", "C", "C", "C", "C", "C", "C", "C", "C", "C", "C", "C", "C", "C", "C", "C", "C", "C", "C", "C", "C", "C", "C", "C", "C", "C", "C", "C", "C", "C", "C", "C", "C", "C", "C", "C", "C", "C", "Ti", "Ti", "Ti", "Ti", "Ti", "Ti", "Pd", "Pd", "Pd", "Pd", "Pd", "Pd", "Ti", "Ti", "Ti", "Ti", "Ti", "Ti", "Ti", "Ti", "Ti", "Ti", "Ti", "Ti", "Pd", "Pd", "Pd", "Pd", "Pd", "Pd", "Ti", "Ti", "Ti", "Ti", "Ti", "Ti", "Ti", "Ti", "Ti", "Ti", "Ti", "Ti"], "cartesian_positions_angstrom": [[-4.991, 4.909, -10.424], [-5.425, 7.906, -10.466], [-8.422, 7.221, -10.45], [1.223, 3.102, -10.397], [-2.107, 5.452, -10.259], [-1.656, 2.562, -10.243], [-6.61, 6.119, -8.714], [-7.233, 8.996, -8.707], [-3.824, 6.763, -8.609], [0.058, 1.24, -8.604], [-3.527, 3.68, -8.49], [-0.238, 4.336, -8.488], [-0.006, 2.678, -6.959], [-3.755, 5.339, -6.958], [-5.053, 6.176, -6.934], [1.289, 1.833, -6.935], [-2.5, 6.243, -6.913], [-2.505, 2.642, -6.912], [-1.258, 5.374, -6.914], [-1.264, 1.774, -6.916], [-7.548, 9.848, -6.893], [-6.289, 5.289, -6.894], [-6.286, 8.946, -6.881], [-7.542, 6.199, -6.883], [-5.045, 7.11, -5.678], [-8.792, 8.026, -5.678], [-0.002, 3.565, -5.676], [-3.76, 4.447, -5.68], [-6.294, 8.005, -5.676], [-1.26, 4.45, -5.665], [-7.545, 7.133, -5.676], [-2.507, 3.56, -5.658], [1.259, 4.452, -5.665], [-5.03, 3.567, -5.659], [0.01, 0.032, -5.663], [-3.78, 7.988, -5.667], [0.001, 2.664, -4.414], [1.27, 1.785, -4.415], [-3.77, 5.342, -4.414], [-1.258, 1.773, -4.408], [-7.549, 9.8, -4.406], [-7.555, 6.241, -4.41], [-6.3, 5.339, -4.408], [-6.294, 8.905, -4.412], [-2.512, 6.234, -4.406], [-5.033, 6.224, -4.413], [-1.255, 5.342, -4.401], [-2.513, 2.669, -4.402], [-7.553, 7.121, -3.147], [-6.294, 8.011, -3.147], [-2.518, 7.121, -3.147], [-3.777, 4.451, -3.147], [-5.036, 7.121, -3.147], [-3.777, 8.011, -3.147], [-2.518, 3.561, -3.147], [-1.259, 4.451, -3.147], [-7.553, 10.682, -3.147], [-8.812, 8.011, -3.147], [0.0, 3.561, -3.147], [-1.259, 0.89, -3.147], [-6.294, 8.902, -1.888], [-7.553, 6.231, -1.888], [-3.777, 5.341, -1.888], [-2.518, 6.231, -1.888], [-6.294, 5.341, -1.888], [-5.036, 6.231, -1.888], [-1.259, 5.341, -1.888], [-2.518, 2.67, -1.888], [-8.812, 8.902, -1.888], [-7.553, 9.792, -1.888], [-1.259, 1.78, -1.888], [0.0, 2.67, -1.888], [-7.553, 7.121, -0.629], [-6.294, 8.011, -0.629], [-2.518, 7.121, -0.629], [-3.777, 4.451, -0.629], [-5.036, 7.121, -0.629], [-3.777, 8.011, -0.629], [-2.518, 3.561, -0.629], [-1.259, 4.451, -0.629], [-7.553, 10.682, -0.629], [-8.812, 8.011, -0.629], [0.0, 3.561, -0.629], [1.259, 4.451, -0.629], [-6.294, 8.902, 0.629], [-7.553, 6.231, 0.629], [-3.777, 5.341, 0.629], [-2.518, 6.231, 0.629], [-6.294, 5.341, 0.629], [-5.036, 6.231, 0.629], [-1.259, 5.341, 0.629], [-2.518, 2.67, 0.629], [-8.812, 8.902, 0.629], [-7.553, 9.792, 0.629], [-1.259, 1.78, 0.629], [0.0, 2.67, 0.629], [-7.553, 7.121, 1.888], [-6.294, 8.011, 1.888], [-2.518, 7.121, 1.888], [-3.777, 4.451, 1.888], [-5.036, 7.121, 1.888], [-3.777, 8.011, 1.888], [-2.518, 3.561, 1.888], [-1.259, 4.451, 1.888], [-7.553, 10.682, 1.888], [-8.812, 8.011, 1.888], [0.0, 3.561, 1.888], [1.259, 4.451, 1.888], [-6.294, 8.902, 3.147], [-7.553, 6.231, 3.147], [-3.777, 5.341, 3.147], [-2.518, 6.231, 3.147], [-6.294, 5.341, 3.147], [-5.036, 6.231, 3.147], [-1.259, 5.341, 3.147], [-2.518, 2.67, 3.147], [-8.812, 8.902, 3.147], [-7.553, 9.792, 3.147], [-1.259, 1.78, 3.147], [0.0, 2.67, 3.147], [-3.779, 4.449, 4.404], [-2.516, 7.117, 4.407], [-8.81, 8.01, 4.404], [-7.557, 7.118, 4.41], [-1.264, 4.451, 4.421], [1.264, 4.461, 4.412], [-3.772, 8.008, 4.4], [-2.524, 3.556, 4.412], [-10.069, 7.123, 4.407], [0.005, 3.571, 4.413], [-6.301, 8.011, 4.413], [-5.036, 7.128, 4.413], [-7.557, 6.198, 5.663], [-3.774, 5.343, 5.664], [-2.521, 2.668, 5.665], [-1.248, 1.814, 5.666], [-2.522, 6.226, 5.666], [-6.294, 5.334, 5.657], [-8.802, 8.916, 5.665], [-1.268, 5.346, 5.687], [0.017, 2.685, 5.68], [-7.552, 9.786, 5.667], [-5.033, 6.22, 5.676], [-6.307, 8.891, 5.671], [-8.808, 7.973, 6.872], [-7.552, 7.062, 6.894], [-0.0, 0.034, 6.879], [-1.251, 0.95, 6.895], [-2.527, 3.552, 6.917], [-3.769, 4.416, 6.911], [-5.041, 3.59, 6.911], [-6.282, 4.461, 6.914], [0.032, 3.616, 6.937], [-6.317, 7.96, 6.929], [-1.267, 4.453, 6.961], [-5.021, 7.117, 6.954], [-1.49, 6.117, 8.488], [-4.775, 5.473, 8.48], [-1.198, 3.029, 8.612], [-5.086, 8.568, 8.596], [1.576, 3.674, 8.715], [-7.88, 7.918, 8.706], [-2.916, 4.348, 10.259], [-3.368, 7.24, 10.244], [-0.036, 4.89, 10.433], [-6.248, 6.698, 10.394], [0.396, 1.887, 10.478], [-6.678, 9.692, 10.461], [-4.593, 5.477, 12.071], [-1.715, 6.123, 12.077], [-7.916, 7.851, 12.16], [-4.965, 8.429, 12.114], [-1.32, 3.15, 12.131], [1.657, 3.704, 12.163], [-6.225, 6.642, 13.982], [-3.339, 7.266, 14.002], [0.409, 1.932, 13.938], [-6.661, 9.618, 13.959], [-2.983, 4.344, 13.986], [-0.059, 4.936, 13.945], [-7.971, 7.867, 15.657], [-5.031, 8.459, 15.784], [-1.264, 3.12, 15.649], [1.671, 3.712, 15.598], [-4.602, 5.492, 15.846], [-1.668, 6.086, 15.791], [-6.342, 6.704, 17.482], [-3.34, 7.269, 17.502], [0.408, 1.936, 17.441], [-6.776, 9.681, 17.461], [-2.87, 4.266, 17.496], [0.052, 4.859, 17.457], [-8.032, 7.893, 19.331], [-5.082, 8.467, 19.286], [-1.215, 3.082, 19.369], [1.665, 3.727, 19.372], [-4.587, 5.495, 19.282], [-1.612, 6.054, 19.316]]}, "structure_relaxed_in_r2scan": {"lattice_angstrom": [[2.518, 3.561, 0.0], [-10.071, 7.121, 0.0], [2.454, -0.096, 31.32]], "species": ["Pd", "Pd", "Pd", "Pd", "Pd", "Pd", "Ti", "Ti", "Ti", "Ti", "Ti", "Ti", "C", "C", "C", "C", "C", "C", "C", "C", "C", "C", "C", "C", "C", "C", "C", "C", "C", "C", "C", "C", "C", "C", "C", "C", "C", "C", "C", "C", "C", "C", "C", "C", "C", "C", "C", "C", "C", "C", "C", "C", "C", "C", "C", "C", "C", "C", "C", "C", "C", "C", "C", "C", "C", "C", "C", "C", "C", "C", "C", "C", "C", "C", "C", "C", "C", "C", "C", "C", "C", "C", "C", "C", "C", "C", "C", "C", "C", "C", "C", "C", "C", "C", "C", "C", "C", "C", "C", "C", "C", "C", "C", "C", "C", "C", "C", "C", "C", "C", "C", "C", "C", "C", "C", "C", "C", "C", "C", "C", "C", "C", "C", "C", "C", "C", "C", "C", "C", "C", "C", "C", "C", "C", "C", "C", "C", "C", "C", "C", "C", "C", "C", "C", "C", "C", "C", "C", "C", "C", "C", "C", "C", "C", "C", "C", "Ti", "Ti", "Ti", "Ti", "Ti", "Ti", "Pd", "Pd", "Pd", "Pd", "Pd", "Pd", "Ti", "Ti", "Ti", "Ti", "Ti", "Ti", "Ti", "Ti", "Ti", "Ti", "Ti", "Ti", "Pd", "Pd", "Pd", "Pd", "Pd", "Pd", "Ti", "Ti", "Ti", "Ti", "Ti", "Ti", "Ti", "Ti", "Ti", "Ti", "Ti", "Ti"], "cartesian_positions_angstrom": [[-5.215, 4.626, -10.445], [-5.692, 7.567, -10.477], [-8.649, 6.957, -10.456], [1.058, 2.832, -10.378], [-2.294, 5.173, -10.355], [-1.862, 2.22, -10.245], [-6.947, 5.778, -8.748], [-7.391, 8.604, -8.616], [-3.945, 6.53, -8.606], [-0.125, 0.989, -8.492], [-3.645, 3.452, -8.491], [-0.622, 4.003, -8.506], [-0.011, 2.608, -6.954], [-3.77, 5.292, -6.94], [-5.064, 6.144, -6.905], [1.271, 1.803, -6.92], [-2.523, 6.205, -6.917], [-2.477, 2.693, -6.875], [-1.238, 5.4, -6.953], [-1.296, 1.762, -6.88], [-7.553, 9.84, -6.943], [-6.303, 5.309, -6.866], [-6.258, 8.988, -6.911], [-7.541, 6.266, -6.864], [-5.048, 7.108, -5.685], [-8.802, 8.024, -5.671], [-0.008, 3.552, -5.674], [-3.77, 4.428, -5.668], [-6.283, 8.027, -5.686], [-1.246, 4.459, -5.671], [-7.538, 7.155, -5.667], [-2.496, 3.577, -5.653], [1.244, 4.433, -5.661], [-5.042, 3.555, -5.674], [0.002, 0.023, -5.672], [-3.793, 7.978, -5.667], [-0.01, 2.664, -4.412], [1.256, 1.786, -4.405], [-3.781, 5.339, -4.414], [-1.264, 1.771, -4.398], [-7.554, 9.796, -4.415], [-7.551, 6.24, -4.402], [-6.305, 5.332, -4.402], [-6.29, 8.912, -4.412], [-2.522, 6.23, -4.408], [-5.046, 6.22, -4.409], [-1.256, 5.352, -4.409], [-2.511, 2.674, -4.395], [-7.553, 7.121, -3.147], [-6.294, 8.011, -3.147], [-2.518, 7.121, -3.147], [-3.777, 4.451, -3.147], [-5.036, 7.121, -3.147], [-3.777, 8.011, -3.147], [-2.518, 3.561, -3.147], [-1.259, 4.451, -3.147], [-7.553, 10.682, -3.147], [-8.812, 8.011, -3.147], [0.0, 3.561, -3.147], [-1.259, 0.89, -3.147], [-6.294, 8.902, -1.888], [-7.553, 6.231, -1.888], [-3.777, 5.341, -1.888], [-2.518, 6.231, -1.888], [-6.294, 5.341, -1.888], [-5.036, 6.231, -1.888], [-1.259, 5.341, -1.888], [-2.518, 2.67, -1.888], [-8.812, 8.902, -1.888], [-7.553, 9.792, -1.888], [-1.259, 1.78, -1.888], [0.0, 2.67, -1.888], [-7.553, 7.121, -0.629], [-6.294, 8.011, -0.629], [-2.518, 7.121, -0.629], [-3.777, 4.451, -0.629], [-5.036, 7.121, -0.629], [-3.777, 8.011, -0.629], [-2.518, 3.561, -0.629], [-1.259, 4.451, -0.629], [-7.553, 10.682, -0.629], [-8.812, 8.011, -0.629], [0.0, 3.561, -0.629], [1.259, 4.451, -0.629], [-6.294, 8.902, 0.629], [-7.553, 6.231, 0.629], [-3.777, 5.341, 0.629], [-2.518, 6.231, 0.629], [-6.294, 5.341, 0.629], [-5.036, 6.231, 0.629], [-1.259, 5.341, 0.629], [-2.518, 2.67, 0.629], [-8.812, 8.902, 0.629], [-7.553, 9.792, 0.629], [-1.259, 1.78, 0.629], [0.0, 2.67, 0.629], [-7.553, 7.121, 1.888], [-6.294, 8.011, 1.888], [-2.518, 7.121, 1.888], [-3.777, 4.451, 1.888], [-5.036, 7.121, 1.888], [-3.777, 8.011, 1.888], [-2.518, 3.561, 1.888], [-1.259, 4.451, 1.888], [-7.553, 10.682, 1.888], [-8.812, 8.011, 1.888], [0.0, 3.561, 1.888], [1.259, 4.451, 1.888], [-6.294, 8.902, 3.147], [-7.553, 6.231, 3.147], [-3.777, 5.341, 3.147], [-2.518, 6.231, 3.147], [-6.294, 5.341, 3.147], [-5.036, 6.231, 3.147], [-1.259, 5.341, 3.147], [-2.518, 2.67, 3.147], [-8.812, 8.902, 3.147], [-7.553, 9.792, 3.147], [-1.259, 1.78, 3.147], [0.0, 2.67, 3.147], [-3.782, 4.447, 4.413], [-2.522, 7.118, 4.395], [-8.818, 8.004, 4.412], [-7.557, 7.118, 4.414], [-1.258, 4.451, 4.414], [1.269, 4.462, 4.402], [-3.769, 8.02, 4.398], [-2.519, 3.566, 4.404], [-10.076, 7.113, 4.403], [0.01, 3.574, 4.41], [-6.295, 8.005, 4.408], [-5.026, 7.129, 4.412], [-7.55, 6.203, 5.67], [-3.784, 5.332, 5.677], [-2.514, 2.679, 5.669], [-1.248, 1.813, 5.669], [-2.533, 6.211, 5.654], [-6.276, 5.352, 5.663], [-8.828, 8.888, 5.69], [-1.26, 5.355, 5.671], [0.008, 2.684, 5.684], [-7.571, 9.757, 5.666], [-5.025, 6.236, 5.674], [-6.303, 8.89, 5.676], [-8.843, 7.92, 6.907], [-7.55, 7.069, 6.935], [-0.012, -0.028, 6.86], [-1.25, 0.928, 6.872], [-2.513, 3.579, 6.917], [-3.793, 4.388, 6.956], [-5.071, 3.535, 6.876], [-6.253, 4.466, 6.886], [0.034, 3.645, 6.911], [-6.303, 7.98, 6.921], [-1.266, 4.493, 6.95], [-5.018, 7.176, 6.957], [-1.402, 6.313, 8.489], [-4.441, 5.763, 8.509], [-1.104, 3.21, 8.595], [-4.921, 8.782, 8.494], [1.856, 3.95, 8.749], [-7.731, 8.256, 8.632], [-2.771, 4.56, 10.351], [-3.203, 7.516, 10.243], [0.143, 5.107, 10.445], [-6.125, 6.902, 10.394], [0.615, 2.161, 10.48], [-6.496, 9.903, 10.461], [-4.456, 5.72, 12.05], [-1.554, 6.338, 12.02], [-7.77, 8.081, 12.153], [-4.834, 8.659, 12.113], [-1.126, 3.35, 12.083], [1.846, 3.934, 12.15], [-6.079, 6.863, 13.94], [-3.159, 7.468, 13.916], [0.561, 2.166, 13.909], [-6.524, 9.855, 13.934], [-2.806, 4.547, 13.863], [0.098, 5.156, 13.874], [-7.826, 8.084, 15.63], [-4.871, 8.658, 15.686], [-1.124, 3.347, 15.583], [1.803, 3.95, 15.583], [-4.432, 5.671, 15.739], [-1.506, 6.274, 15.748], [-6.173, 6.892, 17.389], [-3.192, 7.461, 17.416], [0.539, 2.156, 17.404], [-6.613, 9.882, 17.379], [-2.728, 4.471, 17.449], [0.183, 5.079, 17.458], [-7.859, 8.089, 19.208], [-4.928, 8.67, 19.173], [-1.067, 3.289, 19.297], [1.838, 3.906, 19.27], [-4.475, 5.692, 19.175], [-1.499, 6.279, 19.237]]}}, {"contact_face": "(001)", "contact_strains_percent": [-0.6, -6.3], "area_angstrom2": 53.8, "formula": "C168Pd18Ti36", "electron_barrier_eV": 4.33, "hole_barrier_eV": 0.97, "interface_energy_J_per_m2": 2.6, "k_mesh": [4, 4, 1], "largest_force_eV_per_angstrom": 0.289, "relaxation_settled": true, "thickest_mixed_layer_angstrom": 0.0, "contact_atoms": 54, "contact_atoms_over_3.6_angstrom_from_the_semiconductors": 42, "structure_from_the_learned_potential": {"lattice_angstrom": [[5.035, 3.561, 0.0], [-5.035, 7.121, 0.0], [-0.412, -1.199, 34.036]], "species": ["Pd", "Pd", "Pd", "Pd", "Pd", "Pd", "Ti", "Ti", "Ti", "Ti", "Ti", "Ti", "C", "C", "C", "C", "C", "C", "C", "C", "C", "C", "C", "C", "C", "C", "C", "C", "C", "C", "C", "C", "C", "C", "C", "C", "C", "C", "C", "C", "C", "C", "C", "C", "C", "C", "C", "C", "C", "C", "C", "C", "C", "C", "C", "C", "C", "C", "C", "C", "C", "C", "C", "C", "C", "C", "C", "C", "C", "C", "C", "C", "C", "C", "C", "C", "C", "C", "C", "C", "C", "C", "C", "C", "C", "C", "C", "C", "C", "C", "C", "C", "C", "C", "C", "C", "C", "C", "C", "C", "C", "C", "C", "C", "C", "C", "C", "C", "C", "C", "C", "C", "C", "C", "C", "C", "C", "C", "C", "C", "C", "C", "C", "C", "C", "C", "C", "C", "C", "C", "C", "C", "C", "C", "C", "C", "C", "C", "C", "C", "C", "C", "C", "C", "C", "C", "C", "C", "C", "C", "C", "C", "C", "C", "C", "C", "C", "C", "C", "C", "C", "C", "C", "C", "C", "C", "C", "C", "C", "C", "C", "C", "C", "C", "C", "C", "C", "C", "C", "C", "Ti", "Ti", "Ti", "Ti", "Ti", "Ti", "Pd", "Pd", "Pd", "Pd", "Pd", "Pd", "Ti", "Ti", "Ti", "Ti", "Ti", "Ti", "Ti", "Ti", "Ti", "Ti", "Ti", "Ti", "Pd", "Pd", "Pd", "Pd", "Pd", "Pd", "Ti", "Ti", "Ti", "Ti", "Ti", "Ti", "Ti", "Ti", "Ti", "Ti", "Ti", "Ti"], "cartesian_positions_angstrom": [[4.402, 4.011, -10.616], [1.018, 8.768, -10.52], [2.754, 6.37, -10.523], [1.888, 2.231, -10.452], [0.192, 4.592, -10.259], [-1.457, 6.984, -10.254], [-1.133, 9.312, -8.751], [-0.129, 2.271, -8.753], [-2.053, 4.853, -8.624], [0.789, 6.719, -8.621], [2.385, 4.445, -8.569], [-3.645, 7.133, -8.566], [2.525, 2.662, -6.973], [1.242, 1.796, -6.976], [0.026, 9.743, -6.943], [-1.289, 1.831, -6.945], [2.494, 6.259, -6.93], [-3.76, 5.315, -6.934], [-2.53, 6.182, -6.903], [1.262, 5.39, -6.9], [-0.016, 6.211, -6.847], [-1.264, 8.907, -6.849], [-1.255, 5.359, -6.85], [-0.003, 2.672, -6.849], [-3.787, 8.012, -5.696], [-0.005, 0.011, -5.702], [3.768, 4.445, -5.699], [2.516, 3.568, -5.695], [1.263, 4.45, -5.672], [-2.519, 3.585, -5.668], [1.249, 7.995, -5.669], [-2.534, 7.124, -5.675], [0.0, 3.584, -5.661], [-1.27, 7.995, -5.662], [-1.262, 4.45, -5.642], [-0.008, 7.126, -5.638], [1.258, 1.784, -4.418], [2.523, 2.667, -4.422], [-0.01, 9.8, -4.422], [2.518, 6.231, -4.414], [-1.254, 1.785, -4.421], [-3.793, 5.344, -4.412], [1.265, 5.345, -4.402], [-2.534, 6.227, -4.401], [0.006, 2.678, -4.407], [-1.26, 8.895, -4.404], [-0.0, 6.226, -4.391], [-1.266, 5.345, -4.392], [-2.518, 7.121, -3.147], [1.259, 8.011, -3.147], [2.518, 3.561, -3.147], [-3.777, 8.011, -3.147], [0.0, 3.561, -3.147], [3.777, 4.451, -3.147], [0.0, 7.121, -3.147], [-1.259, 4.451, -3.147], [0.0, 0.0, -3.147], [-1.259, 8.011, -3.147], [-2.518, 3.561, -3.147], [1.259, 4.451, -3.147], [-1.259, 8.902, -1.888], [-2.518, 6.231, -1.888], [3.777, 5.341, -1.888], [2.518, 2.67, -1.888], [1.259, 5.341, -1.888], [0.0, 2.67, -1.888], [-3.777, 5.341, -1.888], [0.0, 6.231, -1.888], [1.259, 1.78, -1.888], [0.0, 9.792, -1.888], [-1.259, 5.341, -1.888], [2.518, 6.231, -1.888], [0.0, 0.0, -0.629], [-1.259, 8.011, -0.629], [0.0, 3.561, -0.629], [3.777, 4.451, -0.629], [-2.518, 3.561, -0.629], [1.259, 4.451, -0.629], [-2.518, 7.121, -0.629], [1.259, 8.011, -0.629], [2.518, 3.561, -0.629], [1.259, 0.89, -0.629], [0.0, 7.121, -0.629], [-1.259, 4.451, -0.629], [1.259, 1.78, 0.629], [0.0, 9.792, 0.629], [1.259, 5.341, 0.629], [0.0, 2.67, 0.629], [-1.259, 5.341, 0.629], [2.518, 6.231, 0.629], [-1.259, 8.902, 0.629], [-2.518, 6.231, 0.629], [-1.259, 1.78, 0.629], [2.518, 2.67, 0.629], [-3.777, 5.341, 0.629], [0.0, 6.231, 0.629], [2.518, 3.561, 1.888], [1.259, 0.89, 1.888], [-2.518, 3.561, 1.888], [1.259, 4.451, 1.888], [0.0, 7.121, 1.888], [-1.259, 4.451, 1.888], [0.0, 0.0, 1.888], [-1.259, 8.011, 1.888], [0.0, 3.561, 1.888], [3.777, 4.451, 1.888], [-2.518, 7.121, 1.888], [1.259, 8.011, 1.888], [-1.259, 1.78, 3.147], [2.518, 2.67, 3.147], [-1.259, 5.341, 3.147], [2.518, 6.231, 3.147], [-3.777, 5.341, 3.147], [0.0, 6.231, 3.147], [1.259, 1.78, 3.147], [0.0, 9.792, 3.147], [1.259, 5.341, 3.147], [0.0, 2.67, 3.147], [-1.259, 8.902, 3.147], [-2.518, 6.231, 3.147], [3.772, 4.447, 4.397], [-0.002, 3.559, 4.41], [2.512, 3.559, 4.399], [1.255, 4.452, 4.407], [-0.003, -0.002, 4.406], [-1.257, 8.017, 4.408], [-2.518, 3.56, 4.405], [-3.778, 8.007, 4.406], [-1.26, 4.452, 4.41], [1.259, 8.009, 4.408], [-2.514, 7.123, 4.407], [-0.002, 7.122, 4.409], [-1.259, 1.782, 5.646], [2.516, 6.234, 5.659], [2.516, 2.668, 5.649], [-1.257, 8.903, 5.663], [0.002, 2.666, 5.664], [1.255, 5.345, 5.664], [1.261, 1.775, 5.663], [0.006, 9.787, 5.66], [-2.517, 6.236, 5.671], [-1.262, 5.344, 5.672], [-0.003, 6.233, 5.67], [-3.772, 5.338, 5.667], [3.773, 4.458, 6.899], [2.521, 3.554, 6.9], [-1.258, 8.015, 6.919], [2.518, 7.121, 6.916], [1.261, 4.452, 6.918], [-5.043, 7.115, 6.916], [-3.783, 8.002, 6.924], [0.003, 3.564, 6.922], [-2.517, 7.119, 6.938], [-1.257, 4.454, 6.935], [-0.002, 7.121, 6.938], [1.26, 8.009, 6.934], [2.512, 2.667, 8.158], [-1.257, 1.79, 8.152], [-1.259, 8.921, 8.172], [2.518, 6.218, 8.17], [1.259, 1.79, 8.182], [0.002, 2.655, 8.18], [0.008, 9.784, 8.19], [1.256, 5.353, 8.186], [-0.006, 6.221, 8.211], [-3.774, 5.343, 8.21], [-2.525, 6.224, 8.216], [-1.262, 5.349, 8.218], [-1.255, 8.008, 9.362], [2.53, 3.587, 9.357], [-2.512, 3.562, 9.363], [3.773, 4.431, 9.355], [0.01, 0.049, 9.41], [1.256, 4.406, 9.41], [1.242, 0.913, 9.449], [0.025, 3.537, 9.445], [-2.541, 7.173, 9.457], [-1.224, 4.398, 9.455], [-0.011, 7.134, 9.484], [1.276, 7.992, 9.485], [0.15, 5.35, 11.068], [-3.904, 6.214, 11.069], [-0.466, 1.372, 11.132], [1.729, 3.06, 11.129], [-1.38, 7.597, 11.268], [-2.374, 3.965, 11.268], [2.329, 5.192, 12.772], [-1.058, 9.92, 12.765], [0.641, 7.556, 12.964], [-3.531, 8.139, 13.034], [-0.228, 3.416, 13.043], [-1.879, 5.778, 13.141], [-0.663, 1.287, 14.645], [-4.036, 6.068, 14.688], [-2.318, 3.653, 14.706], [1.942, 3.136, 14.645], [-1.444, 7.9, 14.699], [0.272, 5.485, 14.699], [2.332, 5.161, 16.563], [-1.055, 9.945, 16.57], [0.631, 7.566, 16.536], [-0.186, 3.377, 16.496], [-3.574, 8.166, 16.506], [-1.888, 5.783, 16.486], [0.212, 5.479, 18.22], [1.894, 3.106, 18.321], [-1.465, 7.853, 18.27], [-2.299, 3.704, 18.222], [-0.623, 1.325, 18.322], [-3.979, 6.075, 18.271], [2.296, 5.206, 20.042], [-1.036, 9.92, 20.055], [0.648, 7.538, 20.036], [-0.222, 3.425, 19.983], [-3.555, 8.141, 20.009], [-1.87, 5.761, 19.977], [0.174, 5.448, 21.902], [1.842, 3.101, 21.848], [-1.478, 7.807, 21.851], [-2.263, 3.733, 21.902], [-0.607, 1.367, 21.839], [-3.926, 6.076, 21.86]]}, "structure_relaxed_in_r2scan": {"lattice_angstrom": [[5.035, 3.561, 0.0], [-5.035, 7.121, 0.0], [-0.413, -1.184, 34.159]], "species": ["Pd", "Pd", "Pd", "Pd", "Pd", "Pd", "Ti", "Ti", "Ti", "Ti", "Ti", "Ti", "C", "C", "C", "C", "C", "C", "C", "C", "C", "C", "C", "C", "C", "C", "C", "C", "C", "C", "C", "C", "C", "C", "C", "C", "C", "C", "C", "C", "C", "C", "C", "C", "C", "C", "C", "C", "C", "C", "C", "C", "C", "C", "C", "C", "C", "C", "C", "C", "C", "C", "C", "C", "C", "C", "C", "C", "C", "C", "C", "C", "C", "C", "C", "C", "C", "C", "C", "C", "C", "C", "C", "C", "C", "C", "C", "C", "C", "C", "C", "C", "C", "C", "C", "C", "C", "C", "C", "C", "C", "C", "C", "C", "C", "C", "C", "C", "C", "C", "C", "C", "C", "C", "C", "C", "C", "C", "C", "C", "C", "C", "C", "C", "C", "C", "C", "C", "C", "C", "C", "C", "C", "C", "C", "C", "C", "C", "C", "C", "C", "C", "C", "C", "C", "C", "C", "C", "C", "C", "C", "C", "C", "C", "C", "C", "C", "C", "C", "C", "C", "C", "C", "C", "C", "C", "C", "C", "C", "C", "C", "C", "C", "C", "C", "C", "C", "C", "C", "C", "Ti", "Ti", "Ti", "Ti", "Ti", "Ti", "Pd", "Pd", "Pd", "Pd", "Pd", "Pd", "Ti", "Ti", "Ti", "Ti", "Ti", "Ti", "Ti", "Ti", "Ti", "Ti", "Ti", "Ti", "Pd", "Pd", "Pd", "Pd", "Pd", "Pd", "Ti", "Ti", "Ti", "Ti", "Ti", "Ti", "Ti", "Ti", "Ti", "Ti", "Ti", "Ti"], "cartesian_positions_angstrom": [[4.404, 4.003, -10.552], [0.997, 8.756, -10.517], [2.776, 6.367, -10.524], [1.887, 2.222, -10.556], [0.227, 4.617, -10.416], [-1.493, 6.94, -10.41], [-1.196, 9.098, -8.76], [-0.064, 2.466, -8.761], [-2.07, 4.909, -8.626], [0.802, 6.644, -8.632], [2.539, 4.481, -8.464], [-3.797, 7.086, -8.465], [2.518, 2.654, -6.958], [1.256, 1.79, -6.953], [0.002, 9.735, -6.922], [-1.261, 1.834, -6.922], [2.502, 6.254, -6.92], [-3.761, 5.317, -6.916], [-2.523, 6.193, -6.892], [1.264, 5.377, -6.894], [-0.014, 6.206, -6.843], [-1.259, 8.909, -6.83], [-1.244, 5.366, -6.843], [-0.0, 2.662, -6.831], [-3.781, 8.0, -5.69], [-0.004, 0.008, -5.699], [3.765, 4.438, -5.699], [2.511, 3.559, -5.692], [1.26, 4.443, -5.674], [-2.512, 3.578, -5.669], [1.261, 7.992, -5.665], [-2.517, 7.131, -5.672], [0.002, 3.575, -5.653], [-1.256, 7.994, -5.655], [-1.258, 4.448, -5.647], [0.005, 7.125, -5.65], [1.258, 1.781, -4.416], [2.516, 2.667, -4.412], [-0.002, 9.792, -4.415], [2.515, 6.229, -4.411], [-1.261, 1.777, -4.417], [-3.776, 5.344, -4.409], [1.26, 5.34, -4.406], [-2.519, 6.229, -4.406], [-0.001, 2.665, -4.397], [-1.262, 8.903, -4.4], [0.003, 6.231, -4.393], [-1.257, 5.344, -4.392], [-2.518, 7.121, -3.147], [1.259, 8.011, -3.147], [2.518, 3.561, -3.147], [-3.777, 8.011, -3.147], [0.0, 3.561, -3.147], [3.777, 4.451, -3.147], [0.0, 7.121, -3.147], [-1.259, 4.451, -3.147], [0.0, 0.0, -3.147], [-1.259, 8.011, -3.147], [-2.518, 3.561, -3.147], [1.259, 4.451, -3.147], [-1.259, 8.902, -1.888], [-2.518, 6.231, -1.888], [3.777, 5.341, -1.888], [2.518, 2.67, -1.888], [1.259, 5.341, -1.888], [0.0, 2.67, -1.888], [-3.777, 5.341, -1.888], [0.0, 6.231, -1.888], [1.259, 1.78, -1.888], [0.0, 9.792, -1.888], [-1.259, 5.341, -1.888], [2.518, 6.231, -1.888], [0.0, 0.0, -0.629], [-1.259, 8.011, -0.629], [0.0, 3.561, -0.629], [3.777, 4.451, -0.629], [-2.518, 3.561, -0.629], [1.259, 4.451, -0.629], [-2.518, 7.121, -0.629], [1.259, 8.011, -0.629], [2.518, 3.561, -0.629], [1.259, 0.89, -0.629], [0.0, 7.121, -0.629], [-1.259, 4.451, -0.629], [1.259, 1.78, 0.629], [0.0, 9.792, 0.629], [1.259, 5.341, 0.629], [0.0, 2.67, 0.629], [-1.259, 5.341, 0.629], [2.518, 6.231, 0.629], [-1.259, 8.902, 0.629], [-2.518, 6.231, 0.629], [-1.259, 1.78, 0.629], [2.518, 2.67, 0.629], [-3.777, 5.341, 0.629], [0.0, 6.231, 0.629], [2.518, 3.561, 1.888], [1.259, 0.89, 1.888], [-2.518, 3.561, 1.888], [1.259, 4.451, 1.888], [0.0, 7.121, 1.888], [-1.259, 4.451, 1.888], [0.0, 0.0, 1.888], [-1.259, 8.011, 1.888], [0.0, 3.561, 1.888], [3.777, 4.451, 1.888], [-2.518, 7.121, 1.888], [1.259, 8.011, 1.888], [-1.259, 1.78, 3.147], [2.518, 2.67, 3.147], [-1.259, 5.341, 3.147], [2.518, 6.231, 3.147], [-3.777, 5.341, 3.147], [0.0, 6.231, 3.147], [1.259, 1.78, 3.147], [0.0, 9.792, 3.147], [1.259, 5.341, 3.147], [0.0, 2.67, 3.147], [-1.259, 8.902, 3.147], [-2.518, 6.231, 3.147], [3.777, 4.45, 4.401], [0.002, 3.562, 4.405], [2.519, 3.557, 4.404], [1.262, 4.451, 4.402], [-0.001, -0.004, 4.406], [-1.257, 8.008, 4.402], [-2.521, 3.56, 4.405], [-3.777, 8.008, 4.403], [-1.259, 4.449, 4.408], [1.257, 8.01, 4.407], [-2.517, 7.118, 4.412], [0.0, 7.117, 4.411], [-1.256, 1.777, 5.655], [2.52, 6.229, 5.658], [2.516, 2.666, 5.657], [-1.263, 8.893, 5.661], [0.0, 2.669, 5.66], [1.261, 5.339, 5.662], [1.259, 1.776, 5.662], [-0.004, 9.785, 5.664], [-2.522, 6.223, 5.672], [-1.26, 5.339, 5.671], [0.001, 6.226, 5.673], [-3.782, 5.334, 5.674], [3.778, 4.448, 6.907], [2.517, 3.559, 6.907], [-1.259, 8.008, 6.921], [2.521, 7.12, 6.915], [1.258, 4.45, 6.922], [-5.034, 7.117, 6.921], [-3.779, 8.007, 6.928], [0.004, 3.561, 6.926], [-2.518, 7.116, 6.934], [-1.256, 4.452, 6.936], [0.0, 7.124, 6.932], [1.262, 8.006, 6.94], [2.513, 2.665, 8.166], [-1.26, 1.783, 8.166], [-1.26, 8.919, 8.174], [2.514, 6.214, 8.172], [1.256, 1.797, 8.185], [-0.004, 2.653, 8.185], [0.0, 9.784, 8.192], [1.256, 5.346, 8.191], [0.001, 6.227, 8.209], [-3.775, 5.349, 8.212], [-2.516, 6.222, 8.219], [-1.253, 5.348, 8.22], [-1.256, 8.004, 9.349], [2.536, 3.584, 9.359], [-2.516, 3.566, 9.349], [3.764, 4.425, 9.361], [0.007, 0.038, 9.41], [1.257, 4.411, 9.41], [1.247, 0.913, 9.437], [0.017, 3.536, 9.438], [-2.516, 7.176, 9.441], [-1.254, 4.394, 9.442], [0.001, 7.133, 9.474], [1.262, 7.998, 9.474], [-0.016, 5.308, 10.982], [-3.754, 6.262, 10.983], [-0.45, 1.315, 11.146], [1.715, 3.136, 11.144], [-1.317, 7.807, 11.278], [-2.447, 3.761, 11.28], [2.292, 5.165, 12.932], [-1.025, 9.963, 12.926], [0.633, 7.559, 13.072], [-3.51, 8.152, 13.034], [-0.252, 3.42, 13.042], [-1.88, 5.783, 13.071], [-0.634, 1.322, 14.711], [-3.998, 6.09, 14.727], [-2.308, 3.682, 14.754], [1.905, 3.122, 14.718], [-1.459, 7.887, 14.751], [0.231, 5.478, 14.743], [2.321, 5.176, 16.565], [-1.042, 9.95, 16.564], [0.632, 7.572, 16.55], [-0.198, 3.394, 16.54], [-3.567, 8.166, 16.542], [-1.89, 5.787, 16.532], [0.208, 5.484, 18.312], [1.9, 3.115, 18.353], [-1.464, 7.86, 18.333], [-2.306, 3.702, 18.307], [-0.621, 1.337, 18.375], [-3.981, 6.081, 18.343], [2.303, 5.203, 20.136], [-1.04, 9.932, 20.144], [0.637, 7.552, 20.133], [-0.208, 3.427, 20.112], [-3.556, 8.153, 20.126], [-1.88, 5.774, 20.111], [0.204, 5.478, 21.963], [1.878, 3.122, 21.939], [-1.468, 7.834, 21.93], [-2.294, 3.718, 21.96], [-0.619, 1.357, 21.918], [-3.965, 6.069, 21.943]]}}], "notes_on_the_results": {"notes": ["the relaxation of cell 1 stopped before it had settled, so those values aren't a fully relaxed interface's"]}, "run_times": ["structure search with the learned potential PET-MAD, 2 runs (198 to 222 atoms): 859 to 1,339 s each on 16 vCPUs (AMD EPYC, Intel Xeon).", "r²SCAN relaxation in our DFT code, 2 runs (198 to 222 atoms): 500 to 744 s each on 16 vCPUs (AMD EPYC, Intel Xeon).", "r²SCAN single point in our DFT code (198 atoms): 946 s on 16 vCPUs (Intel Xeon).", "r²SCAN single point in our DFT code (222 atoms): 142 s on 16 vCPUs (AMD EPYC)."]}